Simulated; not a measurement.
{"formula": "TaV2", "space_group": "Fd-3m", "property": "the elastic constants, and the bulk, shear and Young's moduli, in a hybrid", "method": {"name": "small strains in a hybrid, starting from the crystal as relaxed in PBE0", "program": "dft", "run_in": "PBE0", "as_run": ["The DFT code strained the relaxed crystal in PBE0. Its stresses are corrected for a coarse k-mesh by runs of r²SCAN. r²SCAN has next to no gap there, so that correction is rough. With unscreened exchange a metal's shear constants may be further off."], "by_quantity": ["elastic constant C₁₁, elastic constant C₁₂, elastic constant C₁₃, elastic constant C₃₃, elastic constant C₄₄, elastic constant C₆₆: PBE0; from a calculation that gave no moduli"], "in_general": "The crystal is strained slightly along each independent direction, in the hybrid that relaxed it and its own magnetic order. Each cell's atoms are relaxed on a coarse k-mesh, and r²SCAN's change of stress on a fine one corrects for that, except in a magnetic or correlated insulator, or where a strain nearly closes r²SCAN's gap. The moduli are Hill's means at 0 K. The DFT code relaxes the crystal and each strained cell's atoms, and gives the stresses. Our own scripts combine them and fit the constants.", "caveats": ["Those differ slightly, which adds to the error of any difference between the runs, and can by itself fail a check."]}, "caution": "Some of these results are doubtful; see the notes after them.", "structure": {"origin_choice": 2, "cell": {"a": 7.076}, "sites": [["Ta", "8a", 0.125, 0.125, 0.125], ["V", "16d", 0.5, 0.5, 0.5]], "relaxed_in": "PBE0", "starting_structure": "a measured one from the Crystallography Open Database"}, "values": {"bulk_modulus_in_GPa": null, "shear_modulus_in_GPa": null, "Young's_modulus_in_GPa": null}, "notes_on_the_results": {"notes": ["The DFT code strained the relaxed crystal in PBE0. Its stresses are corrected for a coarse k-mesh by runs of r²SCAN. r²SCAN has next to no gap there, so that correction is rough. With unscreened exchange a metal's shear constants may be further off.", "Elastic constants in GPa (atoms relaxed under strains of about 2%): C₁₁ = 256, C₁₂ = 211, C₄₄ = −11.5.", "The crystal is mechanically unstable, and has no moduli: the strain ε₆ lowers its energy.", "With 216 k-points on the coarse mesh in place of 125, it isn't clearly stable either."], "on_the_method": {"caveats": ["The crystal is mechanically unstable, and has no moduli: the strain ε₆ lowers its energy.", "With 216 k-points on the coarse mesh in place of 125, it isn't clearly stable either."]}}, "run_times": {"this_calculation": ["r²SCAN relaxation in a fixed cell for the elastic constants, 3 runs (6 atoms, 14×14×14 k-mesh): from 10 s (1 step) to 68 s (3 steps) on 16 vCPUs (Intel Xeon), summing to 2.2 min.", "PBE0 relaxation in a fixed cell for the elastic constants, 2 runs (6 atoms, 5×5×5 k-mesh, 3 steps): 1.9 to 2.8 min each on 16 vCPUs.", "r²SCAN single point for the elastic constants, 4 runs (6 atoms): from 5 s (5×5×5 k-mesh) to 6 s (6×6×6 k-mesh) on 4 vCPUs (Intel Xeon), summing to 21 s.", "r²SCAN single point for the elastic constants, 2 runs (6 atoms, 14×14×14 k-mesh): 9 s each on 16 vCPUs (AMD EPYC).", "PBE0 single point for the elastic constants, 2 runs (6 atoms, 6×6×6 k-mesh): 40 to 53 s each on 16 vCPUs (AMD EPYC).", "Together these used 2.3 vCPU-hours."]}}